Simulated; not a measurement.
{"formula": "VPd2Cu2", "space_group": "C2/m", "property": "magnetic ground state among collinear orders", "method": {"name": "r²SCAN", "program": "dft", "known_error": "On metals of V to Ni other than oxides and halides in our tests, it told rightly whether a magnet has a net moment or is an antiferromagnet in 82 of 96, made strong magnets' net moments 14% too large on average, and gave moments to 13 of 22 that have no magnetic order. Its competing phases and elements may have used any of our builds. Put on one zero, their energies agreed within 0.13 meV per atom in nine of ten, but about one magnetic run in fifty ended in another state."}, "notes": ["The moments are spins alone, and a site's is that within a sphere whose radius is about 0.4 of its atom's shortest bond.", "Plain r²SCAN's moments in the antiferromagnetic metals that we tested were about right where the measured ones are large, but 1 to 2 μB too high where those are about 2 μB or less. Plain r²SCAN also gives moments, small or large, to many metals that have no magnetic order."], "caution": "Some of these results are doubtful; see the notes after them.", "values": {"magnetic_order": "antiferromagnetic", "kind_of_order_is_decided_in_this_method": true, "net_moment_μB_per_formula_unit": 0.0, "site_moments_μB": {"V": [1.48, -1.48]}, "list_of_orders": [{"order": "the ground state's order (spins opposed in all of the V–V pairs at 3.67 Å, half at 4.56 Å, half at 4.67 Å, none at 5.87 Å and none at 6.11 Å)", "energy_meV_per_magnetic_atom": -61}, {"order": "spins opposed in all of the V–V pairs at 3.67 Å, half at 4.56 Å, half at 4.67 Å, none at 5.87 Å and all at 6.11 Å", "energy_meV_per_magnetic_atom": -55}, {"order": "spins opposed in all of the V–V pairs at 3.67 Å, half at 4.56 Å, half at 4.67 Å, all at 5.87 Å and none at 6.11 Å", "energy_meV_per_magnetic_atom": -43}, {"order": "spins opposed in none of the V–V pairs at 3.67 Å, all at 4.56 Å, all at 4.67 Å, none at 5.87 Å and none at 6.11 Å", "energy_meV_per_magnetic_atom": -40}, {"order": "no moments", "energy_meV_per_magnetic_atom": 0}]}, "structure": {"cell": {"a": 8.404, "b": 3.694, "c": 5.919, "beta": 133.55}, "sites": [["V", "2a", 0, 0, 0], ["Pd", "4i", 0.4064, 0, 0.1991], ["Cu", "4i", 0.1989, 0, 0.5926]], "relaxed_in": "r²SCAN", "starting_structure": "a calculated one from the Alexandria database"}, "ground_state": {"method": "r²SCAN", "program": "dft", "energy_above_hull_meV_per_atom": 41}, "notes_on_the_results": {"notes": ["By their coarse meshes of k-points, the list's energies can be several meV off.", "Spins are opposed in all of the V–V pairs at 3.69 Å and in half at 4.59 Å. The spins form (010) layers 1.8 Å apart, two up and two down. Only some starts reach its moments, and DFT often gives such a metal moments that the real one lacks, so this one's may not be real.", "This is the lowest state found from ten collinear starts. The list's distances and energies, per V, are from rougher runs with fewer k-points, on the structure relaxed from parallel spins. With the two compared states relaxed and with the full k-points, this state lies 71 meV per V below the state without moments. The list leaves out further states, from −30 up."]}}